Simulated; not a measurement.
{"formula": "Y5Fe2Zn", "space_group": "I4/mcm", "property": "Bader charges", "method": {"name": "r²SCAN, with Bader's analysis of the density", "program": "our DFT code", "known_error": "In our tests on over 100 crystals, our DFT code's and VASP's mean charges of an element differed by 0.01 e in the median, and by about 0.3 e at most, in perchlorates, where our DFT code's match a calculation with all the electrons."}, "notes": ["Sites are numbered by element in the order of the structure's list, and are given only where an element's atoms differ by 0.05 e or more.", "A Bader charge is not an oxidation state: in a salt it's usually smaller, and in an alloy it also counts how the atoms share the space.", "Our own script averages the atoms' charges, and gives any maximum of the density on a bond between two like atoms of a non-metal or metalloid to those atoms.", "Electrons between the atoms, as in an electride, count as an atom's unless the density has a maximum there.", "The remaining notes are on the crystal's structure and ground state.", "r²SCAN puts the magnetic metals Cr, Fe and Co too low in energy beside many of their compounds, so one that has been made can seem unstable, most of all where that element is among its competing phases.", "r²SCAN can give a metal moments that are too large, or that the real one lacks, and can choose the wrong order."], "caution": "The crystal's structure or ground state is in some doubt; see the notes after the results.", "structure": {"cell": {"a": 7.406, "c": 14.617}, "sites": [["Y", "4c", 0, 0, 0], ["Y", "16l", 0.176, 0.676, 0.1421], ["Fe", "8h", 0.3911, 0.8911, 0], ["Zn", "4a", 0, 0, 0.25]], "relaxed_in": "r²SCAN", "starting_structure": "a calculated one from the Alexandria database"}, "values": {"mean_charges_e": {"Y": 1.25, "Fe": -1.94, "Zn": -2.36}, "charges_of_unlike_sites_e": {"Y1": 1.11, "Y2": 1.28}, "mean_basin_volumes_Å3": {"Y": 20.4, "Fe": 29.4, "Zn": 39.3}}, "ground_state": {"method": "r²SCAN", "program": "our DFT code", "energy_above_hull_meV_per_atom": 91, "magnetic_order": "antiferromagnetic"}, "notes_on_the_results": {"notes": ["The remaining notes are on the crystal's structure and ground state.", "In its magnetic order, a distortion strains the crystal by up to 1.0% and shifts atoms by up to 0.01 Å, which is averaged out in the structure that is given."]}, "run_times": {"this_property": ["Our DFT code, r²SCAN single point with Bader charges (32 atoms, 128 k-points, spin-polarised): 2.6 min on 16 vCPUs (AMD EPYC)."]}}